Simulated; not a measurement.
{"formula": "LaIr3Al2", "space_group": "P6/mmm", "property": "electric field gradients and quadrupole couplings", "method": {"name": "r²SCAN", "program": "dft", "known_error": "These runs use's own PAW data, which differ from the ground state's."}, "notes": ["The gradients are for atoms at rest. Vzz is the tensor's principal value of largest size. A coupling is the size of eQVzz/h, for the isotope's tabulated quadrupole moment Q (Stone, IAEA, INDC(NDS)-0833, 2021).", "Spin–orbit coupling is left out, which can move the gradients at and beside Ir. In our tests it moved some heavy elements' by next to nothing, and Bi's in Bi₂Se₃ by over half."], "caution": "Some of these results are doubtful; see the notes after them.", "values": {"sites": {"La": {"Vzz_1e21_V_per_m2": 8.38, "asymmetry": 0.0, "isotope": "139La", "quadrupole_coupling_size_MHz": 41.7, "highest_NQR_line_MHz": 8.94}, "Ir": {"Vzz_1e21_V_per_m2": -19.4, "asymmetry": 0.92, "Vzz_axis": "at right angles to c", "isotope": "191Ir", "quadrupole_coupling_size_MHz": 383, "highest_NQR_line_MHz": 217}, "Al": {"Vzz_1e21_V_per_m2": -2.91, "asymmetry": 0.0, "isotope": "27Al", "quadrupole_coupling_size_MHz": 10.3, "highest_NQR_line_MHz": 3.09}}}, "structure": {"cell": {"a": 5.637, "c": 3.823}, "sites": [["La", "1a", 0, 0, 0], ["Ir", "3g", 0.5, 0, 0.5], ["Al", "2c", "1/3", "2/3", 0]], "relaxed_in": "r²SCAN", "starting_structure": "a calculated one from the Alexandria database"}, "ground_state": {"method": "r²SCAN", "program": "dft", "energy_above_hull_meV_per_atom": 40, "magnetic_order": "none"}, "notes_on_the_results": {"notes": ["By Löwdin's projections in the DFT code, Ir's d orbitals hold 8.15 electrons, and dxy + dx²−y² − (dxz + dyz)/2 − dz² is +0.25, with z along the axis of Vzz. These counts move charge from anions to cations, so they compare only between sites with like neighbours, and to about 0.03 electron. A positive imbalance makes Vzz more positive, but uneven p orbitals, which aren't counted, often outweigh it.", "The gradient at Ir is less sure than the known error says.", "At La and Al, a coarser mesh of k-points may change the gradient by up to a quarter, or by 0.04 × 10²¹ V/m² where it is small.", "Where the asymmetry is near 1, Vzz's sign and axis say little."]}, "run_times": {"this_property": ["r²SCAN single point with electric field gradients (6 atoms, 4,725 k-points): 57 s on 4 vCPUs (Intel Xeon).", "r²SCAN single point with electric field gradients on a coarser k-mesh as a check (6 atoms, 2,057 k-points): 13 s on 4 vCPUs (Intel Xeon).", "r²SCAN single point (6 atoms, 1,053 k-points): 9 s on 4 vCPUs (AMD EPYC).", "Together these used 5.3 vCPU-minutes."]}}